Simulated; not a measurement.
{"formula": "SrGe3S4", "space_group": "Pm", "property": "electronic permittivity and Born charges", "method": {"name": "HSE06 perturbation theory, with the ions held, on the structure from r²SCAN", "program": "dft", "known_error": "In our tests of HSE06 on 19 crystals without moments, the electronic permittivity was typically 2% from the measured one, and at worst 35% too low."}, "notes": ["The indices and the reflectance, at normal incidence, hold well below the gap and above the vibrations, and the polarisability is by Clausius and Mossotti's relation. A single permittivity is a mean over directions, and the single index and the reflectance follow from the mean electronic permittivity. The principal indices are listed lowest first, and the birefringence is their spread.", "Tensors have x along a and y in the plane of a and b, and a Born tensor is that of the atom at its site's listed position, with a row for each direction of the field. An element's sites are numbered in the structure's order.", "The structure's stability wasn't tested in HSE06."], "caution": "Some of these results are doubtful; see the notes after them.", "values": {"electronic_permittivity": 9.14, "refractive_index": 3.02, "principal_refractive_indices": [2.836, 2.993, 3.227], "birefringence": 0.391, "reflectance_below_the_gap": 0.253, "electronic_polarisability_Å3_per_formula_unit": 31.3, "electronic_permittivity_tensor": [[8.89, 0, 0.23], [0, 10.4, 0], [0.23, 0, 8.11]], "born_charges_e": [{"site": "Sr", "mean": 2.8, "tensor": [[2.68, 0, 0.24], [0, 2.2, 0], [-0.1, 0, 3.52]]}, {"site": "Ge1", "mean": 2.98, "tensor": [[2.74, 0, -0.91], [0, 3.76, 0], [0.18, 0, 2.44]]}, {"site": "Ge2", "mean": 2.65, "tensor": [[2.09, 0, -0.27], [0, 3.35, 0], [-0.68, 0, 2.51]]}, {"site": "Ge3", "mean": 2.36, "tensor": [[1.53, 0, 0.95], [0, 3.38, 0], [0.51, 0, 2.16]]}, {"site": "S1", "mean": -2.84, "tensor": [[-2.41, 0, -0.02], [0, -4.12, 0], [0.02, 0, -1.98]]}, {"site": "S2", "mean": -2.94, "tensor": [[-3.02, 0, 0.75], [0, -3.76, 0], [0.63, 0, -2.04]]}, {"site": "S3", "mean": -2.51, "tensor": [[-2.06, 0, -0.03], [0, -1.7, 0], [0.19, 0, -3.78]]}, {"site": "S4", "mean": -2.49, "tensor": [[-1.54, 0, -0.72], [0, -3.11, 0], [-0.74, 0, -2.83]]}]}, "structure": {"cell": {"a": 4.3, "b": 3.817, "c": 10.921, "beta": 91.49}, "sites": [["Sr", "1a", 0, 0, 0], ["Ge", "1a", 0.1774, 0, 0.5161], ["Ge", "1b", 0.5338, 0.5, 0.7159], ["Ge", "1b", 0.7737, 0.5, 0.2359], ["S", "1a", 0.4273, 0, 0.2316], ["S", "1a", 0.9023, 0, 0.7154], ["S", "1b", 0.4946, 0.5, 0.9287], ["S", "1b", 0.8477, 0.5, 0.4481]], "relaxed_in": "r²SCAN", "starting_structure": "a calculated one from the Open Quantum Materials Database"}, "ground_state": {"method": "r²SCAN", "program": "dft", "energy_above_hull_meV_per_atom": 103, "magnetic_order": "none"}, "notes_on_the_results": {"notes": ["Those differ slightly, which adds to the error of any difference between the runs, and can by itself fail a check.", "The field's first k-mesh was too coarse, so HSE06's response is from a finer one.", "Where the gap without exact exchange is narrow or closed, as it is here, HSE06's electronic permittivity can be far off.", "The remaining notes are on the crystal's structure and ground state.", "At its size, the gap in r²SCAN is typically 20 to 40% too narrow, by our tests, and can be under half the real one."]}, "run_times": {"this_property": ["HSE06 single point (8 atoms, 50 k-points): 30 s on 16 vCPUs (Intel Xeon).", "HSE06 DFPT permittivity and Born charges with their ground state (8 atoms, 50 k-points): 16 min on 16 vCPUs (Intel Xeon).", "r²SCAN DFPT permittivity and Born charges with their ground state (8 atoms, 50 k-points): 49 s on 16 vCPUs (Intel Xeon).", "r²SCAN DFPT permittivity and Born charges with their ground state (8 atoms, 120 k-points, 360-point k-mesh for the density and further k-points of its own for the field's response): 70 s on 16 vCPUs (AMD EPYC).", "HSE06 DFPT permittivity and Born charges with their ground state (8 atoms, 192 k-points, further k-points of its own for the field's response): 6.7 min on 32 vCPUs (Intel Xeon).", "Together these used 8.5 vCPU-hours."]}}